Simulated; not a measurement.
{"formula": "TiRuRhAl", "space_group": "F-43m", "property": "Pockels effect", "method": {"name": "r²SCAN perturbation theory for χ⁽²⁾, the Raman tensors, the Born charges and the vibrations at Γ, in a clamped cell at 0 K and at low optical frequency", "program": "The DFT code, with our own scripts for combining those by Veithen, Gonze and Ghosez's formula", "known_error": "The error of these figures isn't known, since our tests against measurement counted no such run."}, "notes": ["A direction in square brackets is a lattice vector's.", "The remaining notes are on the crystal's structure and ground state.", "In an intermetallic compound, boride, carbide or silicide of a transition metal, the gap in r²SCAN can be too wide as well as too narrow."], "structure": {"cell": {"a": 6.048}, "sites": [["Ti", "4a", 0, 0, 0], ["Ru", "4c", 0.25, 0.25, 0.25], ["Rh", "4d", 0.75, 0.75, 0.75], ["Al", "4b", 0.5, 0.5, 0.5]], "relaxed_in": "r²SCAN", "starting_structure": "a calculated one from the Alexandria database"}, "values": {"largest_r_pm_per_V": null, "largest_n3r_pm_per_V": null, "largest_n3r_over_the_permittivity_along_the_field_pm_per_V": null}, "ground_state": {"method": "r²SCAN", "program": "dft", "energy_above_hull_meV_per_atom": 0, "magnetic_order": "none"}, "notes_on_the_results": {"notes": ["This run failed a check, so its figures are only in these notes, as calculated, and aren't given as values. In r²SCAN the gap is only 0.08 eV, under our limit of 0.3 eV, below which a response of third order may be far off. In r²SCAN the least direct gap is only 0.11 eV, under our limit of 0.7 eV, below which a response of third order depends strongly on the gap, and may not be converged. In r²SCAN the gap is only 0.08 eV, under our limit of 0.1 eV, below which the response to a field may not be converged.", "The electrons' response keeps r²SCAN's own gap, which is about 0.1 eV on its k-mesh, though a mesh can miss the band edges. The cell is clamped, as above its acoustic resonances, so the part that a piezoelectric strain adds is left out.", "r in pm/V, with its electrons' and its ions' parts in brackets, and x, y and z along a, b and c: r₄₁ = +3.99 (+3.85, +0.14), and symmetry gives the rest.", "The largest coefficient for any polarisation of the light and direction of the field is 4.61 pm/V, for light polarised along [111] and a field along [111]. The clamped permittivity along that field is 77.7.", "Of that coefficient, taken as positive, the electrons give +4.44 pm/V and the ions +0.16. The ions' largest parts come from the vibrations at 239 cm⁻¹ (+0.68 pm/V, with its kinetic energy 60% on Rh and 35% on Ru) and 254 cm⁻¹ (−0.56 pm/V, with 69% on Ti and 26% on Ru).", "The electrons' refractive index n at low frequency is 7.583. A field E changes the refractive index n by −n³rE/2.", "The product n³r reaches 2009 pm/V, for about the same light and field as r.", "The ratio of n³r to the clamped permittivity along the field reaches 25.9 pm/V, for about the same light and field as r."]}, "run_times": {"this_property": ["r²SCAN DFPT Raman tensors and χ⁽²⁾ with their ground state (4 atoms, 6×6×6 k-mesh, 27×27×27 k-mesh for the density and further k-points of its own for the field's response): 9.7 min on 16 vCPUs (AMD EPYC).", "r²SCAN DFPT Γ-point phonons, permittivity and Born charges with their ground state (4 atoms, 9×9×9 k-mesh, 33×33×33 k-mesh for the density and further k-points of its own for the field's response): 2.1 min on 4 vCPUs (AMD EPYC).", "Together these used 2.7 vCPU-hours."]}}